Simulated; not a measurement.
{"formula": "Pb2(SO4)F2", "space_group": "C2/c", "property": "surface energy and band edges", "of": {"face": "(2 0 -1)", "termination": "O2F, with Pb at 0.73 Å beneath it as cut"}, "method": {"name": "r²SCAN on a slab, with HSE06 for the band edges that are marked so", "program": "dft", "known_error": "In our tests on ten faces, ionisation energies were on average 0.4 eV off in HSE06 and 0.8 in r²SCAN, and up to 1.1 and 1.7 too low (MgO), and seven faces' affinities 0.3 and 0.4 eV off on average, and up to 0.9 and 1.2; the surface energy is untested."}, "notes": ["The cut breaks 9.6 Pb–O (2.63 to 2.82 Å) and 4.8 Pb–F (2.53 Å) bonds per nm², for the two new faces together.", "The slab is bare and stoichiometric. A learned potential (PET-OMat) chose its cut and starting positions, from which r²SCAN relaxed it, with its middle held. A reconstruction may have been missed.", "The remaining notes are on the crystal's structure and ground state.", "The gap in r²SCAN is typically 20 to 30% too narrow, by our tests.", "With spin–orbit coupling a gap in r²SCAN is usually too narrow, so it needn't be nearer the real one than the gap without."], "values": {"surface_energy_J_per_m2": 0.32, "ionisation_energy_eV": 6.59, "electron_affinity_eV": 2.34, "ionisation_energy_hse06_eV": 7.11, "electron_affinity_hse06_eV": 2.06, "gap_at_face_eV": 4.25, "tensile_surface_stress_averaged_over_directions_N_per_m": 0.7, "outer_atoms_move_out_from_slab_middle_A": {"F": -0.28, "O": {"least": -0.19, "greatest": -0.01}}}, "structure": {"cell": {"a": 14.317, "b": 4.434, "c": 8.643, "beta": 107.91}, "sites": [["Pb", "8f", 0.155, -0.0118, 0.0765], ["S", "4e", 0, 0.5463, 0.25], ["O", "8f", -0.0054, 0.2562, 0.6077], ["O", "8f", 0.0899, 0.3609, 0.2874], ["F", "8f", 0.2471, 0.4677, 0.1209]], "relaxed_in": "r²SCAN", "starting_structure": "a measured one from the Crystallography Open Database", "slab": {"atoms": 54, "thickness_A": 18.8, "surface_cell": {"a": 4.43, "b": 9.63, "gamma": 76.7}}}, "ground_state": {"method": "r²SCAN", "program": "dft", "energy_above_hull_meV_per_atom": 0, "magnetic_order": "none"}, "notes_on_the_results": {"notes": ["The values leave out spin–orbit coupling, which takes the crystal's gap from 4.25 to 3.73 eV, and can move both band edges."]}, "run_times": {"this_property": ["The learned potential PET-OMat, first guess at the structure, which DFT may not use (18 atoms): 8 s on 4 vCPUs (AMD EPYC).", "The learned potential PET-OMat, screening and relaxations of candidate slabs, 3 runs (at most 128 atoms): from 63 s (1 face) to 6.7 min (13 faces) on 16 vCPUs (AMD EPYC), summing to 9.3 min.", "r²SCAN relaxation in a fixed cell, 8 runs (cell with vacuum): from 19 s (36 atoms, 8 k-points, 7 steps) to 1.8 min (108 atoms, 4 k-points, 9 steps) on 16 vCPUs, summing to 7.1 min.", "r²SCAN single point, 10 runs (cell with vacuum): from 15 s (54 atoms, 15 k-points) to 1.9 min (108 atoms, 9 k-points) on 16 vCPUs, summing to 6.2 min.", "r²SCAN single point, 5 runs: from 20 s (18 atoms, 60 k-points) to 46 s (36 atoms, 6 k-points, cell with vacuum) on 4 vCPUs (Intel Xeon), summing to 2.5 min.", "r²SCAN single point with band energies, 4 runs (cell with vacuum): from 53 s (54 atoms, 15 k-points, bands at 26 k-points) to 2.2 min (108 atoms, 9 k-points, bands at 14 k-points) on 16 vCPUs (Intel Xeon), summing to 5.8 min.", "r²SCAN single point with band energies, 2 runs (18 atoms, bands at 1 k-point): 17 s (30 k-points) and 18 s (36 k-points) on 4 vCPUs (Intel Xeon).", "HSE06 single point with band energies (18 atoms, 30 k-points, bands at 3 k-points): 33 s on 16 vCPUs (Intel Xeon).", "HSE06 single point, 4 runs (cell with vacuum): from 57 s (36 atoms, 6 k-points) to 3.4 min (72 atoms, 4 k-points) on 16 vCPUs (Intel Xeon), summing to 7.6 min.", "Together these used 10 vCPU-hours.", "These runs were for 4 cuts of its faces together."]}}